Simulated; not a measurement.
{"material": "amorphous B₅₆C₃₉H₅ at 2.531 g/cm³", "family": "covalent amorphous films", "design": {"base": "B", "second": "C", "second_percent": 39, "third": "H", "third_percent": 5, "fourth": null, "fourth_percent": 0, "packing": 92}, "nominal_atomic_percent": {"B": 56.0, "C": 39.0, "H": 5.0}, "method": "One cell of this glass, which learned potentials quenched from the melt and DFT then relaxed. One cell's values scatter about the glass's. Springs hindered gas molecules from forming while it was hot, and where there is Si they also hinder any O from bonding to C or H. The density is an input. So fast a quench leaves far more dangling bonds than a real film has, and the composition may really crystallise or unmix. VASP then calculated the cells in r²SCAN+rVV10 at one k-point, without spin. A cell counts as relaxed if no force is over 0.15 eV/Å. A learned potential proposes how the ions follow a strain or a field, and directions in which it slides are pinned. That can leave one cell's modulus a fifth too high. The moduli are Voigt's averages, an upper bound. Neighbours are counted within 0.4 Å of the sum of their covalent radii but not across four-membered rings, and their means are over the atoms other than hydrogen. The mean bond length averages each kind of bond's median, and leaves out bonds to hydrogen. The formation energy is from the elements' crystals and molecules, whose runs had their own cutoff and k-meshes, with no correction. The electrons' responses are plain r²SCAN's. The spectrum is of independent electrons on a finer mesh, with the empty bands raised by HSE06's shift. The index is at 633 nm, from ε∞ in a finite field, with that spectrum's dispersion. A defect's absorption can pull a cell's index below √ε∞.", "check_against_measurements": {"summary": "Against measurements on deposited films, at their measured densities, this method's mean error, and its root-mean-square error in a change, were: Young's modulus 15% high and 31% (9 cases, and 4 with no value); index 31% high and 76% (10 cases, and 7 with no value); dielectric constant κ 4% low and 23% (13 cases, and 1 with no value). Over amorphous materials of all sorts, they were 1% high and 2% for 50 bond lengths, and 1% high and 13% for 53 coordination numbers. The index did no better than predicting no change. No formation energy or thermal conductivity was compared.", "properties": {"Young's modulus": {"bar": "missed, with an error in a change of 31%, against a bar of 22% and 143% for predicting no change", "least_change_taken_as_resolved": "37%"}, "dielectric constant κ": {"bar": "missed, with an error in a change of 23%, against a bar of 15% and 40% for predicting no change", "least_change_taken_as_resolved": "27%"}, "mean bond length": {"bar": "missed, with an error in a change of 2.7% among films, against a bar of 2% and 22% for predicting no change", "least_change_taken_as_resolved": "4%"}, "mean coordination number": {"bar": "missed, with an error in a change of 13% (15% among films), against a bar of 10% and 69% for predicting no change", "least_change_taken_as_resolved": "17%"}}, "failed": {"refractive index": "an error in a change of 76%, against a bar of 3.5% and 18% for predicting no change"}}, "atoms_in_the_cell": {"B": 59, "C": 41, "H": 5}, "density_g_per_cm3": 2.531, "youngs_modulus_gpa": 376.585, "mean_coordination": 4.71, "mean_bond_length_angstrom": 1.682, "formation_energy_ev_per_atom": 0.369, "pressure_gpa": 3.518, "bulk_modulus_gpa": 214.15, "shear_modulus_gpa": 156.011, "hse06_gap_between_levels_at_gamma_ev": 0.85, "failures": ["It gave no response to a field. Its ε∞ was very uneven or far too large, as a level in the gap can make it, and is left out."], "structure_from_the_learned_potential": {"cubic_cell_side_angstrom": 9.065, "positions_angstrom": {"B": [[5.663, 1.593, 0.002], [3.451, 6.774, 3.598], [6.299, 3.916, 6.358], [3.998, 4.957, 8.176], [6.386, 8.449, 5.488], [0.733, 0.137, 5.643], [8.919, 0.955, 8.209], [7.283, 3.943, 8.823], [3.096, 7.598, 7.169], [6.59, 6.772, 3.589], [0.432, 4.661, 1.698], [2.178, 1.384, 2.829], [2.133, 2.218, 5.883], [4.88, 2.565, 6.59], [1.507, 6.836, 7.599], [1.366, 8.204, 4.42], [1.96, 8.442, 8.124], [5.707, 4.55, 2.899], [1.063, 7.323, 0.261], [3.092, 4.813, 6.527], [9.043, 8.957, 1.994], [4.105, 4.374, 4.98], [1.461, 3.279, 2.268], [3.35, 3.41, 7.596], [7.421, 7.051, 0.559], [8.621, 4.626, 7.906], [4.974, 7.421, 5.479], [5.83, 1.025, 7.471], [2.786, 3.973, 0.176], [6.638, 5.995, 6.977], [4.573, 0.054, 5.289], [2.286, 4.114, 5.145], [6.764, 2.361, 1.619], [1.21, 9.055, 3.078], [1.471, 5.195, 2.925], [8.096, 0.183, 3.533], [3.435, 5.01, 2.536], [1.677, 0.901, 8.862], [7.378, 5.707, 8.516], [8.111, 0.397, 0.662], [2.262, 5.718, 8.933], [6.207, 2.956, 7.893], [5.159, 7.759, 8.351], [4.227, 0.731, 8.199], [2.966, 2.024, 8.699], [0.914, 4.261, 0.02], [8.863, 7.715, 4.969], [1.145, 6.495, 5.036], [1.719, 0.439, 1.554], [0.407, 1.427, 0.767], [0.797, 3.425, 7.556], [4.065, 2.614, 2.067], [5.171, 2.321, 3.991], [3.311, 1.793, 7.014], [7.807, 3.159, 7.246], [2.615, 8.267, 0.652], [6.999, 2.859, 3.525], [5.787, 4.794, 8.026], [8.022, 4.506, 6.09]], "C": [[7.763, 4.217, 3.613], [8.817, 4.156, 4.709], [9.047, 2.134, 7.172], [5.851, 8.899, 1.641], [3.679, 8.369, 8.476], [2.586, 2.588, 4.429], [8.711, 7.826, 0.934], [0.609, 1.703, 5.836], [1.082, 4.988, 4.451], [2.591, 6.27, 2.386], [6.761, 8.965, 6.904], [2.922, 6.047, 7.462], [4.529, 5.198, 3.704], [4.685, 0.828, 3.879], [0.267, 6.806, 6.508], [5.917, 7.637, 0.766], [2.0, 3.708, 6.67], [2.601, 7.273, 4.796], [3.544, 1.832, 3.483], [8.238, 5.85, 6.955], [4.2, 1.714, 0.596], [5.057, 6.642, 4.057], [3.507, 7.867, 5.732], [4.572, 1.02, 6.564], [0.11, 2.453, 4.555], [2.319, 6.761, 1.053], [5.871, 7.386, 6.886], [6.987, 5.398, 2.85], [5.202, 3.302, 5.31], [8.098, 8.758, 7.504], [4.948, 9.029, 2.669], [7.882, 1.685, 4.117], [3.009, 3.732, 1.752], [0.294, 3.029, 1.055], [1.31, 2.455, 3.614], [7.819, 3.422, 1.179], [6.698, 0.91, 1.082], [8.029, 4.604, 2.15], [5.688, 3.022, 2.564], [7.419, 7.967, 4.312], [9.063, 8.27, 6.546]], "H": [[5.294, 6.849, 1.213], [3.978, 0.788, 1.134], [4.175, 8.273, 2.577], [7.369, 1.477, 5.069], [7.953, 7.906, 8.159]]}}, "structure_relaxed_by_dft": {"cubic_cell_side_angstrom": 9.065, "positions_angstrom": {"B": [[5.647, 1.632, 9.04], [3.474, 6.758, 3.617], [6.256, 3.817, 6.364], [3.973, 5.019, 8.215], [6.456, 8.443, 5.524], [0.749, 0.18, 5.619], [8.968, 1.012, 8.201], [7.227, 3.954, 8.803], [3.06, 7.611, 7.241], [6.585, 6.745, 3.636], [0.396, 4.654, 1.665], [2.108, 1.201, 3.1], [2.139, 2.202, 5.862], [4.833, 2.596, 6.587], [1.509, 6.855, 7.609], [1.401, 8.232, 4.41], [1.975, 8.465, 8.24], [5.655, 4.57, 2.891], [1.129, 7.232, 0.237], [3.099, 4.837, 6.482], [8.983, 8.607, 2.081], [4.073, 4.363, 4.982], [1.447, 3.364, 2.268], [3.296, 3.393, 7.58], [7.415, 6.993, 0.54], [8.577, 4.649, 7.891], [4.978, 7.493, 5.482], [5.819, 0.966, 7.515], [2.772, 3.96, 0.167], [6.621, 6.084, 7.011], [4.757, 0.174, 5.246], [2.245, 4.113, 5.111], [6.747, 2.404, 1.592], [1.446, 8.717, 2.857], [1.398, 5.235, 2.926], [7.982, 0.113, 3.466], [3.383, 4.96, 2.596], [1.64, 0.969, 8.799], [7.354, 5.691, 8.514], [8.151, 0.591, 0.836], [2.227, 5.67, 8.938], [6.134, 2.995, 7.887], [5.181, 7.77, 8.389], [4.211, 0.743, 8.194], [2.962, 2.031, 8.662], [0.89, 4.347, 9.039], [8.855, 7.759, 5.0], [1.121, 6.498, 5.051], [1.615, 0.38, 1.494], [0.469, 1.544, 0.73], [0.788, 3.466, 7.533], [4.046, 2.583, 2.059], [5.175, 2.333, 3.973], [3.293, 1.745, 6.981], [7.762, 3.168, 7.229], [2.693, 8.182, 0.742], [6.997, 2.855, 3.493], [5.776, 4.868, 8.027], [8.058, 4.485, 6.094]], "C": [[7.744, 4.208, 3.597], [8.803, 4.135, 4.695], [9.047, 2.171, 7.15], [5.892, 8.907, 1.635], [3.698, 8.364, 8.51], [2.602, 2.606, 4.4], [8.788, 7.567, 0.994], [0.606, 1.731, 5.784], [1.048, 5.004, 4.427], [2.512, 6.275, 2.438], [6.806, 8.966, 6.943], [2.941, 6.035, 7.438], [4.48, 5.198, 3.705], [4.722, 0.843, 3.847], [0.294, 6.818, 6.518], [5.969, 7.65, 0.75], [1.977, 3.743, 6.618], [2.613, 7.203, 4.827], [3.513, 1.792, 3.447], [8.203, 5.883, 6.927], [4.173, 1.741, 0.61], [5.038, 6.671, 4.062], [3.458, 7.725, 5.817], [4.605, 1.03, 6.558], [0.099, 2.466, 4.507], [2.466, 6.712, 1.085], [5.868, 7.44, 6.906], [6.938, 5.409, 2.864], [5.186, 3.282, 5.277], [8.153, 8.804, 7.558], [5.017, 9.017, 2.666], [7.876, 1.666, 4.039], [2.991, 3.722, 1.759], [0.296, 3.136, 1.003], [1.303, 2.472, 3.558], [7.784, 3.473, 1.154], [6.702, 0.948, 1.065], [7.996, 4.622, 2.167], [5.657, 3.04, 2.566], [7.407, 7.912, 4.359], [0.045, 8.319, 6.546]], "H": [[5.351, 6.859, 1.216], [3.985, 0.785, 1.108], [4.335, 8.181, 2.672], [7.366, 1.492, 5.01], [8.048, 7.971, 8.251]]}}, "run_times": ["melt and quenches on learned NEPs in LAMMPS, and an anneal on PET-MAD-S 1.6, 6 runs (102 to 105 atoms): 5,674 to 7,021 s each on 4 vCPUs (AMD EPYC).", "r²SCAN+rVV10 relaxation in VASP, 6 runs (102 to 105 atoms): 417 to 928 s each on 16 vCPUs (AMD EPYC, Intel Xeon).", "r²SCAN response to a field in VASP, with no result: 2,824 s on 16 vCPUs (AMD EPYC).", "r²SCAN+rVV10 elastic constants in VASP, 5 runs (102 to 105 atoms): 599 to 2,448 s each on 16 vCPUs (AMD EPYC, Intel Xeon).", "HSE06 levels in VASP, 4 runs (102 to 105 atoms): 49 to 72 s each on 16 vCPUs (AMD EPYC, Intel Xeon).", "r²SCAN optical spectrum in VASP, 4 runs (102 to 105 atoms): 178 to 481 s each on 16 vCPUs (AMD EPYC, Intel Xeon).", "r²SCAN response to a field in VASP, 3 runs (102 to 105 atoms): 467 to 970 s each on 16 vCPUs (AMD EPYC, Intel Xeon).", "r²SCAN+rVV10 force constants in VASP, 3 runs (102 to 105 atoms): 472 to 587 s each on 16 vCPUs (AMD EPYC, Intel Xeon).", "r²SCAN+rVV10 elastic constants in VASP, with no result: 302 s on 16 vCPUs (Intel Xeon)."]}